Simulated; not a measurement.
{"formula": "MgPt", "space_group": "P4/mmm", "property": "plasma frequency and Fermi velocity", "method": {"name": "r²SCAN", "program": "The DFT code and BoltzTraP2 26.3.1", "known_error": "In our tests on 28 metals, its plasma frequencies missed the measured ones by 13% in the median and were mostly too high, most of all in the magnets Fe and FeSn, at 1.7 and 2.6 times the measured."}, "notes": ["BoltzTraP2 interpolated the bands from 564 irreducible k-points. The sums over the Fermi surface are at 300 K, without spin–orbit coupling. The plasma frequency is Drude's, unscreened. All electrons are taken to have one mean free path λ, which isn't calculated. Correlations that make electrons heavier are left out."], "structure": {"cell": {"a": 3.207, "c": 3.006}, "sites": [["Mg", "1a", 0, 0, 0], ["Pt", "1d", 0.5, 0.5, 0.5]], "relaxed_in": "r²SCAN", "starting_structure": "a calculated one from the Open Quantum Materials Database"}, "values": {"plasma_frequency_eV": 7.49, "rms_fermi_velocity_1e5_m_per_s": 10.9, "resistivity_times_mean_free_path_1e-16_ohm_m2": 9.96, "lowest_plasma_frequency_eV": 6.33, "highest_plasma_frequency_eV": 8.01, "resistivity_times_mean_free_path_along_best_axis_1e-16_ohm_m2": 8.33, "resistivity_times_mean_free_path_along_worst_axis_1e-16_ohm_m2": 16.3}, "ground_state": {"method": "r²SCAN", "program": "dft", "energy_above_hull_meV_per_atom": 23, "magnetic_order": "none"}, "notes_on_the_results": {"notes": ["The plasma frequency is 8.01 eV in the ab plane and 6.33 along c, with a root mean square of 7.49. On their own k-mesh, these sums have 0.28 states per eV and atom at the Fermi level.", "The resistivity times λ is 8.33 × 10⁻¹⁶ Ω m² in the ab plane and 16.3 along c, with a harmonic mean of 9.96.", "The remaining notes are on the crystal's structure and ground state.", "The crystal's relaxation began in space group Pmma with 4 atoms in the primitive cell, and ended within 0.03 Å of the higher symmetry of space group P4/mmm.", "The crystal lies 23 meV per atom above another structure of this formula, one built by analogy with a form of PtZn, in space group P4/mmm too, with much the same sites."]}, "run_times": {"this_property": ["r²SCAN single point with band energies, 3 runs (2 atoms, 1,296 k-points): from 5 s (bands at 216 k-points) to 8 s (bands at 564 k-points) on 4 vCPUs (AMD EPYC), summing to 19 s.", "BoltzTraP2, band interpolation and Boltzmann transport, 2 runs (2 atoms, 2 bands): 6 s (216 irreducible k-points) and 8 s (564 irreducible k-points) on 4 vCPUs (AMD EPYC).", "Together these used 2.2 vCPU-minutes."]}}